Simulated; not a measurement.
{"formula": "BaZnGe", "space_group": "P6_3/mmc", "property": "plasma frequency and Fermi velocity", "method": {"name": "r²SCAN", "program": "The DFT code and BoltzTraP2 26.3.1", "known_error": "In our tests on 28 metals, its plasma frequencies missed the measured ones by 13% in the median and were mostly too high, most of all in the magnets Fe and FeSn, at 1.7 and 2.6 times the measured."}, "notes": ["BoltzTraP2 interpolated the bands from 2560 irreducible k-points. The sums over the Fermi surface are at 300 K, without spin–orbit coupling. The plasma frequency is Drude's, unscreened. All electrons are taken to have one mean free path λ, which isn't calculated. Correlations that make electrons heavier are left out.", "The remaining notes are on the crystal's structure and ground state.", "A crystal with this formula and space group has been made, but this one began from another, predicted structure, and needn't have the same arrangement of atoms."], "structure": {"cell": {"a": 4.411, "c": 19.625}, "sites": [["Ba", "2a", 0, 0, 0], ["Ba", "2b", 0, 0, 0.25], ["Zn", "4f", "1/3", "2/3", 0.1247], ["Ge", "4f", "1/3", "2/3", 0.6247]], "relaxed_in": "r²SCAN", "starting_structure": "a calculated one from the Alexandria database"}, "values": {"plasma_frequency_eV": 1.54, "rms_fermi_velocity_1e5_m_per_s": 3.56, "resistivity_times_mean_free_path_1e-16_ohm_m2": 84.0, "lowest_plasma_frequency_eV": 0.92, "highest_plasma_frequency_eV": 1.77, "resistivity_times_mean_free_path_along_best_axis_1e-16_ohm_m2": 68.8, "resistivity_times_mean_free_path_along_worst_axis_1e-16_ohm_m2": 151}, "ground_state": {"method": "r²SCAN", "program": "dft", "energy_above_hull_meV_per_atom": 0, "magnetic_order": "none"}, "notes_on_the_results": {"notes": ["The plasma frequency is 1.77 eV in the ab plane and 0.92 along c, with a root mean square of 1.54. On their own k-mesh, these sums have 0.20 states per eV and atom at the Fermi level.", "The resistivity times λ is 68.8 × 10⁻¹⁶ Ω m² in the ab plane and 151 along c, with a harmonic mean of 84.0."]}, "run_times": {"this_property": ["r²SCAN single point with band energies (12 atoms, 162 k-points, bands at 32 k-points): 12 s on 4 vCPUs (AMD EPYC).", "r²SCAN single point with band energies, 11 runs (12 atoms, 162 k-points): from 8 s (bands at 81 k-points) to 56 s (bands at 1,280 k-points) on 16 vCPUs, summing to 4.6 min.", "BoltzTraP2, band interpolation and Boltzmann transport, 6 runs (12 atoms, 12 bands): from 4 s (32 irreducible k-points) to 82 s (2,560 irreducible k-points) on 4 vCPUs (AMD EPYC), summing to 1.9 min.", "Together these used 82 vCPU-minutes."]}}